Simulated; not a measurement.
{"formula": "CsFeUSe3", "space_group": "Cmcm", "property": "plasma frequency and Fermi velocity", "method": {"name": "r²SCAN+rVV10", "program": "The DFT code and BoltzTraP2 26.3.1", "known_error": "In our tests on 28 metals, its plasma frequencies missed the measured ones by 13% in the median and were mostly too high, most of all in the magnets Fe and FeSn, at 1.7 and 2.6 times the measured."}, "notes": ["BoltzTraP2 interpolated the bands from 740 irreducible k-points. The sums over the Fermi surface are at 300 K, without spin–orbit coupling. The plasma frequency is Drude's, unscreened. All electrons are taken to have one mean free path λ, which isn't calculated. Correlations that make electrons heavier are left out.", "In reality an actinide's 5f bands are much changed by spin–orbit coupling and by correlation, which are left out, so these figures are only a rough guide wherever those bands reach the Fermi level.", "These are the figures of the magnetic order that is given, and can change much with that order.", "The remaining notes are on the crystal's structure and ground state.", "A partly filled 5f shell has several states in r²SCAN, and a calculation can end in one that is up to 0.1 eV per atom above the lowest, with another gap and another ranking of the magnetic orders.", "The ground state's moments on uranium are the spins alone, without the orbital moments that spin–orbit coupling brings. The real moments on uranium, and their order, may be quite different, or they may vanish.", "r²SCAN puts the filled 5f levels of uranium too high and the empty ones too low, which can close a gap, and then makes its magnetic order unreliable.", "Without a U, r²SCAN+rVV10 can turn an insulating sulfide or selenide with moments into a metal, as r²SCAN did GaV₄S₈ in our tests, though most such metals had no gap in HSE06 either.", "r²SCAN+rVV10 can give a metal moments that are too large, or that the real one lacks, and can choose the wrong order."], "caution": "Some of these results are doubtful; see the notes after them.", "structure": {"cell": {"a": 4.136, "b": 16.021, "c": 10.602}, "sites": [["Cs", "4c", 0, 0.2571, 0.25], ["Fe", "4c", 0, 0.5269, 0.25], ["U", "4a", 0, 0, 0], ["Se", "4c", 0, 0.9368, 0.25], ["Se", "8f", 0, 0.3831, 0.5629]], "relaxed_in": "r²SCAN+rVV10", "starting_structure": "a calculated one from the Alexandria database"}, "values": {"plasma_frequency_eV": 1.45, "rms_fermi_velocity_1e5_m_per_s": 2.67, "resistivity_times_mean_free_path_1e-16_ohm_m2": 65.4, "lowest_plasma_frequency_eV": 0.12, "highest_plasma_frequency_eV": 1.81, "resistivity_times_mean_free_path_along_best_axis_1e-16_ohm_m2": 40.3, "resistivity_times_mean_free_path_along_worst_axis_1e-16_ohm_m2": null, "spin_polarisation_of_current_percent": -100}, "ground_state": {"method": "r²SCAN+rVV10", "program": "dft", "energy_above_hull_meV_per_atom": 0, "magnetic_order": "ferrimagnetic", "kind_of_order_is_decided_in_this_method": false}, "notes_on_the_results": {"notes": ["The plasma frequency is 1.81 eV along a, 1.74 along c and 0.12 along b, with a root mean square of 1.45.", "The resistivity times λ is 40.3 × 10⁻¹⁶ Ω m² along a, 47.6 along c and 9200 along b, with a harmonic mean of 65.4. A product of over 999 isn't given as a value, since it is only rough, and the k-mesh's noise can make it far too low.", "The mean plasma frequency is 0.00 eV for the majority spin and 1.45 eV for the minority spin, which add in squares. In these sums the two spins have 0.00 and 0.33 states per eV and atom. With one relaxation time, the current's spin polarisation is 100%, in favour of the minority spin.", "A plasma frequency under 0.2 eV may be mostly the k-mesh's noise.", "The remaining notes are on the crystal's structure and ground state.", "The magnetic order is undecided, since the lowest states are too close to rank with confidence."]}, "run_times": {"this_property": ["r²SCAN+rVV10 single point with band energies, 8 runs (12 atoms, 288 k-points, spin-polarised): from 3.1 min (bands at 54 k-points) to 4.9 min (bands at 370 k-points) on 16 vCPUs (Intel Xeon), summing to 30 min.", "BoltzTraP2, band interpolation and Boltzmann transport, 4 runs (12 atoms, 8 bands): from 3 s (54 irreducible k-points) to 5 s (740 irreducible k-points) on 4 vCPUs (Intel Xeon), summing to 16 s.", "Together these used 8.1 vCPU-hours."]}}